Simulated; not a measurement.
{"formula": "MoS2", "space_group": "P6_3/mmc", "property": "a dopant's or impurity's charge states, levels and formation energy", "of": {"defect": "Cu on Mo's site"}, "series": ["Guests on Mo's site in MoS2 (P6_3/mmc)", "Cu on Mo's site in different crystals"], "results": {"r²SCAN+rVV10": {"method": {"name": "r²SCAN+rVV10 supercell at one k-point, searched from several starting structures in PBEsol, corrected for its size, and set against HSE06's band edges, with the energies of the states that are stable or nearly so from a larger supercell of 114 atoms at four k-points", "program": "VASP 6.6.1 for the supercells and the alignment of the band edges, and our DFT code for the host's permittivities, gap in HSE06 and competing phases, with our own scripts for the search, the relaxations and the size correction", "known_error": "As it's run here, against 45 measured levels of 3d metals on a site (19 in Si or Ge), this method was 0.21 eV off on average, or 17% of the gap (101% at worst), and mostly too high, where guessing mid-gap is 24% off. Any that it didn't find in the gap (8) count as at its edge. That missed our pass mark, since it often mistook the change from one guest to another. As it's run here, 30 levels of 3d metals were 0.19 eV from measured ones on average, or 22% of their mean depth, and mostly too high. Any that it didn't find in the gap (1) count as at its edge. The tests of the method as it's run here weren't blind: the calculation, and our rules for which values count, were refined after results on those cases had been seen, though nothing was fitted to them. With earlier builds and no larger supercell, a blind test passed our mark on 28 levels of Ti to Cu, nearly all in tetrahedral semiconductors, whose depths were 0.18 eV from measured ones on average (21% of the mean depth), though both in gaps of over 3.5 eV were 0.8 eV too high. Formation energies were checked only for 8 interstitial 3d metals in Si, and were 0.43 eV (16%) from measured ones on average, and mostly too low.", "formation_energies": "They are VASP's, all lowered by 0.03 eV, which is our DFT code's difference from it on single points at a charge of −1, each with its own elements. That is because VASP's PAW files here are lighter."}, "values": {"host_band_gap_in_HSE06_eV": 1.48, "stable_charges": [1, 0, -1, -2], "transition_levels": [{"charges": "+1/0", "above_valence_band_eV": 0.02, "below_conduction_band_eV": 1.45}, {"charges": "0/-1", "above_valence_band_eV": 0.49, "below_conduction_band_eV": 0.99}, {"charges": "-1/-2", "above_valence_band_eV": 1.0, "below_conduction_band_eV": 0.48}], "formation_energy_with_fermi_level_at_valence_band_top_eV": {"+1": 3.62, "0": 3.65, "-1": 4.14, "-2": 5.14, "-3": 6.62, "-4": 8.45}, "formation_energy_with_fermi_level_in_mid_gap_eV": 3.4, "growth_for_these_energies": {"favours_the_defect": "most", "chemical_potentials_from_elements_at_0_K_eV": {"Cu": -0.49, "Mo": -2.83}, "in_equilibrium_with": ["solid CuS₂ from the Materials Project"]}, "capture_of_a_carrier": {"charge_before": 0, "captures": "electron", "zero_phonon_line_eV": 0.99, "relaxation_energy_eV": 0.03, "mean_phonon_energy_meV": null, "huang_rhys_factor": null, "classical_barrier_to_nonradiative_capture_eV": null, "emission_peak_if_radiative_eV": 0.95, "emission_width_at_300_K_eV": 0.1}}, "bader_charges": {"method": "Bader's partition of r²SCAN+rVV10's density in our DFT code, on VASP's structures and spins, in units of e. They are usually much smaller than formal charges.", "by_the_cell's_charge": {"+1": {"guest": 0.65, "atom_that_it_replaces": 1.32, "nearest_neighbours": [{"element": "S", "count": 5, "mean_charge": -0.58, "in_the_perfect_crystal": -0.66}]}, "0": {"guest": 0.67, "atom_that_it_replaces": 1.32, "nearest_neighbours": [{"element": "S", "count": 5, "mean_charge": -0.62, "in_the_perfect_crystal": -0.66}]}, "−1": {"guest": 0.67, "atom_that_it_replaces": 1.32, "nearest_neighbours": [{"element": "S", "count": 5, "mean_charge": -0.65, "in_the_perfect_crystal": -0.66}]}, "−2": {"guest": 0.66, "atom_that_it_replaces": 1.32, "nearest_neighbours": [{"element": "S", "count": 5, "mean_charge": -0.68, "in_the_perfect_crystal": -0.66}]}}}, "second_code": {"method": "Our DFT code repeated the stable states in r²SCAN+rVV10 as single points on VASP's structures and spins, with its own PAW files and its own energies of the elements. It then searched each for a lower electronic state, with the spin free and the atoms held. The structures, the band edges, any change in a larger supercell and any hydrogen-like estimate are taken from the first calculation, so those aren't checked.", "levels_above_valence_band": {"(+1/0)": {"VASP_eV": 0.02, "dft_eV": 0.03, "difference_as_percent_of_the_gap": 0.1}, "(0/−1)": {"VASP_eV": 0.49, "dft_eV": 0.48, "difference_as_percent_of_the_gap": -0.9}, "(−1/−2)": {"VASP_eV": 1.0, "dft_eV": 0.98, "difference_as_percent_of_the_gap": -1.4}}, "formation_energy_from_the_elements_in_mid_gap": {"VASP_eV": 5.76, "dft_eV": 5.73, "difference_as_percent": -0.5}, "search_by_charge": {"+1": "It found no state more than 0.05 eV lower.", "0": "It found no state more than 0.05 eV lower.", "−1": "It found no state more than 0.05 eV lower.", "−2": "It found no state more than 0.05 eV lower."}}}, "HSE06": {"method": {"name": "HSE06 supercell at one k-point, with the atoms relaxed from where r²SCAN+rVV10 left them after a search in PBEsol, and also from where the other hybrid did, and corrected for its size, with r²SCAN+rVV10's changes of energy in a larger supercell of 114 atoms at four k-points", "program": "Our DFT code, after the semilocal runs in VASP 6.6.1, with our own scripts for the search, the relaxations and the size correction", "known_error": "As it's run here, against 45 measured levels of 3d metals on a site (19 in Si or Ge), this method was 0.18 eV off on average, or 16% of the gap (101% at worst), where guessing mid-gap is 24% off. Any that it didn't find in the gap (7) count as at its edge. That missed our pass mark, since it often mistook the change from one guest to another. As it's run here, 30 levels of 3d metals were 0.18 eV from measured ones on average, or 21% of their mean depth. Any that it didn't find in the gap (5) count as at its edge. The tests of the method as it's run here weren't blind: the calculation, and our rules for which values count, were refined after results on those cases had been seen, though nothing was fitted to them."}, "values": {"host_band_gap_eV": 1.35, "stable_charges": [0, -1, -2, -3], "transition_levels": [{"charges": "0/-1", "above_valence_band_eV": 0.33, "below_conduction_band_eV": 1.02}, {"charges": "-1/-2", "above_valence_band_eV": 0.84, "below_conduction_band_eV": 0.51}, {"charges": "-2/-3", "above_valence_band_eV": 1.34, "below_conduction_band_eV": 0.01}]}}, "DD-RSH-CAM": {"method": {"name": "DD-RSH-CAM supercell at one k-point, with the atoms relaxed from where r²SCAN+rVV10 left them after a search in PBEsol, and also from where the other hybrid did, and corrected for its size, with r²SCAN+rVV10's changes of energy in a larger supercell of 114 atoms at four k-points", "program": "Our DFT code, after the semilocal runs in VASP 6.6.1, with our own scripts for the search, the relaxations and the size correction", "known_error": "As it's run here, against 42 measured levels of 3d metals on a site (19 in Si or Ge), this method was 0.23 eV off on average, or 19% of the gap (89% at worst), where guessing mid-gap is 24% off. Any that it didn't find in the gap (7) count as at its edge. That missed our pass mark, since it often mistook the change from one guest to another. It gave no value for 3 more. As it's run here, 27 levels of 3d metals were 0.44 eV from measured ones on average, or 51% of their mean depth. We count that as a miss. Any that it didn't find in the gap (7) count as at its edge. It gave no value for 3 more, which may be the harder ones. The tests of the method as it's run here weren't blind: the calculation, and our rules for which values count, were refined after results on those cases had been seen, though nothing was fitted to them."}, "values": {"host_band_gap_eV": 1.38, "stable_charges": [0, -1, -2, -3], "transition_levels": [{"charges": "0/-1", "above_valence_band_eV": 0.28, "below_conduction_band_eV": 1.1}, {"charges": "-1/-2", "above_valence_band_eV": 0.79, "below_conduction_band_eV": 0.59}, {"charges": "-2/-3", "above_valence_band_eV": 1.29, "below_conduction_band_eV": 0.08}], "capture_of_a_carrier": {"charge_before": -2, "captures": "hole", "zero_phonon_line_eV": 0.79, "relaxation_energy_eV": 0.04, "mean_phonon_energy_meV": null, "huang_rhys_factor": null, "classical_barrier_to_nonradiative_capture_eV": null, "emission_peak_if_radiative_eV": 0.75, "emission_width_at_300_K_eV": 0.1}}}}, "formation_energy_from_the_elements_in_mid_gap": {"about": "The guest comes from its element at 0 K, and any atom that it replaces returns to its own, so no compound limits their chemical potentials. The Fermi level is in the middle of HSE06's gap, and each method has its own lowest charge there. The elements have r²SCAN's structures and magnetic orders in each method, but for weak moments and moves worth under 0.05 eV, and any change that r²SCAN found in a larger supercell is added in each. Unless it's noted otherwise, the r²SCAN and rev-vdW-DF2 values are VASP's, shifted by our DFT code's difference from it on single points in r²SCAN. The HSE06 value comes from the same code and supercells as its levels, with no dispersion forces. The rev-vdW-DF2 value comes from single points in VASP on r²SCAN's structures and spins, at each charge within 0.5 eV of the lowest in r²SCAN. HSE06's and rev-vdW-DF2's formation energies haven't been checked against measurements. HSE06's value rests on elemental Mo, and a hybrid is poorly suited to a metal with partly filled d bands.", "r²SCAN+rVV10": {"program": "VASP, shifted towards our DFT code", "charge": -1, "energy_eV": 5.73}, "HSE06": {"program": "our DFT code", "charge": -1, "energy_eV": 5.99, "by_charge_with_fermi_level_at_valence_band_top_eV": {"0": 6.34, "−1": 6.67, "−2": 7.5, "−3": 8.84}}, "rev-vdW-DF2": {"program": "VASP, shifted towards our DFT code", "charge": -1, "energy_eV": 5.6}, "agreement": {"on_the_sign": "they agree", "spread_eV": 0.39, "spread_as_percent_of_the_mean_size": 7}}, "explaining_quantities": {"about": "These are for the first supercell, and the charges that came out stable, except those whose energy is only an estimate. Each functional relaxes from the last one's structure, and stops once it's predicted to gain under 8 meV more (16 in r²SCAN, after its first step), so distances may be a few hundredths of an Å off its own minimum, or still the last one's. One k-point can split bonds that should be equal, by as much as 6% for a soft centre in a narrow gap, and so a splitting of that size doesn't show a real distortion. A guest's move off its site may be false too. Orbitals are Kohn–Sham ones at the supercell's one k-point, which misses the band edges, and count from that functional's own valence-band top with no correction for the cell's charge, so they aren't transition levels. The nearest atoms needn't all be bonded.", "host_band_edges_on_r²SCAN+rVV10's_structure_with_the_mean_potentials_aligned": {"r²SCAN+rVV10": {"valence_band_top_eV": 0.0, "conduction_band_bottom_eV": 1.02}, "HSE06": {"valence_band_top_eV": -0.29, "conduction_band_bottom_eV": 1.19}}, "host_static_permittivity_in_r²SCAN_principal_values": [5.8, 14.8, 14.8], "r²SCAN+rVV10": {"moments_and_shares": "within VASP's atomic spheres", "nearest_atoms_of_the_replaced_atom_Å": {"S": [2.4, 2.4, 2.4, 2.4, 2.4, 2.41]}, "by_charge": {"+1": {"nearest_atoms_Å": {"S": [2.29, 2.32, 2.37, 2.39, 2.39], "Mo": [2.91]}, "guest_off_its_site_Å": 0.41, "largest_move_of_a_host_atom_Å": 0.24, "the_cell's_moment_μB": 2, "moment_on_the_guest_μB": 0.31, "highest_filled_orbital": {"eV": -0.4, "percent_on_the_guest": 2}, "lowest_empty_orbital": {"eV": -0.18, "percent_on_the_guest": 8}}, "0": {"no_atom_moved_in_this_functional": true, "nearest_atoms_Å": {"S": [2.29, 2.32, 2.37, 2.37, 2.43], "Mo": [2.93]}, "guest_off_its_site_Å": 0.4, "largest_move_of_a_host_atom_Å": 0.25, "the_cell's_moment_μB": 3, "moment_on_the_guest_μB": 0.4, "highest_filled_orbital": {"eV": -0.15, "percent_on_the_guest": 9}, "lowest_empty_orbital": {"eV": 0.11, "percent_on_the_guest": 6}}, "-1": {"nearest_atoms_Å": {"S": [2.3, 2.31, 2.33, 2.35, 2.47], "Mo": [2.88]}, "guest_off_its_site_Å": 0.42, "largest_move_of_a_host_atom_Å": 0.22, "the_cell's_moment_μB": 2, "moment_on_the_guest_μB": 0.4, "highest_filled_orbital": {"eV": 0.25, "percent_on_the_guest": 11}, "lowest_empty_orbital": {"eV": 0.61, "percent_on_the_guest": 4}}, "-2": {"no_atom_moved_in_this_functional": true, "nearest_atoms_Å": {"S": [2.29, 2.3, 2.31, 2.34, 2.47], "Mo": [2.85]}, "guest_off_its_site_Å": 0.48, "largest_move_of_a_host_atom_Å": 0.2, "the_cell's_moment_μB": 3, "moment_on_the_guest_μB": 0.43, "highest_filled_orbital": {"eV": 0.69, "percent_on_the_guest": 6}, "lowest_empty_orbital": {"eV": 1.0, "percent_on_the_guest": 7}}}}, "HSE06": {"moments_and_shares": "Hirshfeld's and Voronoi's, in our DFT code", "nearest_atoms_of_the_replaced_atom_Å": {"S": [2.39, 2.39, 2.39, 2.39, 2.39, 2.39]}, "by_charge": {"0": {"nearest_atoms_Å": {"S": [2.3, 2.31, 2.36, 2.38, 2.48], "Mo": [2.95]}, "guest_off_its_site_Å": 0.38, "largest_move_of_a_host_atom_Å": 0.25, "the_cell's_moment_μB": 3, "moment_on_the_guest_μB": 0.47, "highest_filled_orbital": {"eV": -0.34, "percent_on_the_guest": 5}, "lowest_empty_orbital": {"eV": 0.49, "percent_on_the_guest": 4}}, "-1": {"nearest_atoms_Å": {"S": [2.29, 2.3, 2.32, 2.34, 2.48], "Mo": [2.9]}, "guest_off_its_site_Å": 0.41, "largest_move_of_a_host_atom_Å": 0.23, "the_cell's_moment_μB": 2, "moment_on_the_guest_μB": 0.46, "highest_filled_orbital": {"eV": 0.12, "percent_on_the_guest": 6}, "lowest_empty_orbital": {"eV": 1.1, "percent_on_the_guest": 3}}, "-2": {"nearest_atoms_Å": {"S": [2.28, 2.29, 2.3, 2.33, 2.49], "Mo": [2.87]}, "guest_off_its_site_Å": 0.46, "largest_move_of_a_host_atom_Å": 0.2, "the_cell's_moment_μB": 3, "moment_on_the_guest_μB": 0.5, "highest_filled_orbital": {"eV": 0.72, "percent_on_the_guest": 4}, "lowest_empty_orbital": {"eV": 1.53, "percent_on_the_guest": 0}}, "-3": {"nearest_atoms_Å": {"S": [2.27, 2.28, 2.29, 2.29, 2.78, 2.83], "Mo": [2.84, 2.84]}, "guest_off_its_site_Å": 0.48, "largest_move_of_a_host_atom_Å": 0.08, "the_cell's_moment_μB": 2, "moment_on_the_guest_μB": 0.48, "highest_filled_orbital": {"eV": 1.12, "percent_on_the_guest": 4}, "lowest_empty_orbital": {"eV": 1.44, "percent_on_the_guest": 0}}}}, "DD-RSH-CAM": {"moments_and_shares": "Hirshfeld's and Voronoi's, in our DFT code", "nearest_atoms_of_the_replaced_atom_Å": {"S": [2.39, 2.39, 2.39, 2.39, 2.39, 2.39]}, "by_charge": {"0": {"nearest_atoms_Å": {"S": [2.31, 2.33, 2.36, 2.39, 2.52], "Mo": [2.96]}, "guest_off_its_site_Å": 0.37, "largest_move_of_a_host_atom_Å": 0.23, "the_cell's_moment_μB": 3, "moment_on_the_guest_μB": 0.67, "highest_filled_orbital": {"eV": -0.37, "percent_on_the_guest": 2}, "lowest_empty_orbital": {"eV": 0.47, "percent_on_the_guest": 3}}, "-1": {"nearest_atoms_Å": {"S": [2.32, 2.32, 2.34, 2.37, 2.56], "Mo": [2.95]}, "guest_off_its_site_Å": 0.36, "largest_move_of_a_host_atom_Å": 0.22, "the_cell's_moment_μB": 2, "moment_on_the_guest_μB": 0.67, "highest_filled_orbital": {"eV": 0.04, "percent_on_the_guest": 3}, "lowest_empty_orbital": {"eV": 1.05, "percent_on_the_guest": 4}}, "-2": {"nearest_atoms_Å": {"S": [2.33, 2.34, 2.35, 2.37, 2.64, 2.74]}, "guest_off_its_site_Å": 0.29, "largest_move_of_a_host_atom_Å": 0.13, "the_cell's_moment_μB": 3, "moment_on_the_guest_μB": 0.71, "highest_filled_orbital": {"eV": 0.65, "percent_on_the_guest": 3}, "lowest_empty_orbital": {"eV": 1.5, "percent_on_the_guest": 3}}, "-3": {"nearest_atoms_Å": {"S": [2.31, 2.31, 2.32, 2.32, 2.77, 2.82]}, "guest_off_its_site_Å": 0.42, "largest_move_of_a_host_atom_Å": 0.09, "the_cell's_moment_μB": 2, "moment_on_the_guest_μB": 0.67, "highest_filled_orbital": {"eV": 1.0, "percent_on_the_guest": 4}, "lowest_empty_orbital": {"eV": 1.46, "percent_on_the_guest": 0}}}}}, "structure": {"host": {"relaxed_in": "r²SCAN+rVV10", "relaxed_by": "our DFT code", "cell": {"a": 3.173, "c": 12.436}, "sites": [["Mo", "2c", "1/3", "2/3", 0.25], ["S", "4f", "1/3", "2/3", 0.6249]], "starting_structure": "a measured one from the Crystallography Open Database"}, "defect_in_r²SCAN+rVV10": {"supercell_vectors_Å": [[9.52, 0.0, 0.0], [4.76, 8.244, 0.0], [0.0, 0.0, 12.436]], "the_16_nearest_atoms_from_the_guest_by_charge_Å": {"+1": [["S", 1.65, -0.71, -1.42], ["S", -1.74, -0.62, -1.39], ["S", -1.58, -0.5, 1.69], ["S", 1.52, -0.61, 1.74], ["S", -0.11, 2.09, -1.17], ["Mo", 1.56, -2.44, 0.2], ["Mo", -1.7, -2.41, 0.21], ["S", -0.12, 2.34, 1.94], ["Mo", 3.1, 0.3, 0.24], ["Mo", -3.29, 0.35, 0.23], ["Mo", 1.44, 3.1, 0.33], ["Mo", -1.69, 3.11, 0.33], ["S", -0.09, -3.34, -1.33], ["S", -0.09, -3.29, 1.77], ["S", 3.03, 2.16, -1.27], ["S", -3.26, 2.19, -1.28]], "0": [["S", -1.7, -0.63, -1.41], ["S", 1.7, -0.67, -1.42], ["S", 1.56, -0.57, 1.69], ["S", -1.57, -0.54, 1.7], ["S", -0.02, 2.13, -1.18], ["Mo", -1.62, -2.43, 0.19], ["Mo", 1.62, -2.44, 0.18], ["S", -0.04, 2.38, 1.92], ["Mo", 3.18, 0.32, 0.21], ["Mo", -3.22, 0.34, 0.21], ["Mo", 1.56, 3.11, 0.29], ["Mo", -1.59, 3.14, 0.32], ["S", -0.01, -3.34, -1.35], ["S", 0.0, -3.3, 1.75], ["S", 3.13, 2.18, -1.3], ["S", -3.15, 2.19, -1.29]], "-1": [["S", 1.66, -0.64, -1.46], ["S", -1.72, -0.56, -1.43], ["S", -1.59, -0.46, 1.65], ["S", 1.54, -0.55, 1.69], ["S", -0.09, 2.15, -1.21], ["Mo", 1.58, -2.4, 0.16], ["Mo", -1.69, -2.37, 0.17], ["S", -0.09, 2.38, 1.87], ["Mo", 3.13, 0.37, 0.18], ["Mo", -3.28, 0.42, 0.19], ["Mo", 1.48, 3.17, 0.26], ["S", -0.07, -3.28, -1.37], ["Mo", -1.67, 3.17, 0.27], ["S", -0.07, -3.24, 1.72], ["S", 3.06, 2.22, -1.32], ["S", -3.24, 2.24, -1.33]], "-2": [["S", -1.72, -0.51, -1.41], ["S", 1.69, -0.58, -1.45], ["S", -1.57, -0.41, 1.64], ["S", 1.56, -0.48, 1.68], ["S", -0.05, 2.18, -1.17], ["Mo", 1.6, -2.35, 0.17], ["Mo", -1.67, -2.33, 0.17], ["S", -0.06, 2.42, 1.88], ["Mo", 3.19, 0.4, 0.19], ["Mo", -3.29, 0.46, 0.2], ["S", -0.04, -3.24, -1.35], ["Mo", 1.51, 3.24, 0.27], ["Mo", -1.66, 3.21, 0.28], ["S", -0.04, -3.2, 1.72], ["S", 3.08, 2.27, -1.31], ["S", -3.21, 2.29, -1.32]]}}}, "notes": {"on all the methods": ["Charges from +1 to −5 were calculated, in a supercell of 54 atoms whose images lie 9.5 Å apart. There, at one mean-value k-point, away from Γ, VASP relaxed 123 defect structures with PBEsol, and then, with r²SCAN+rVV10, the best at each charge that the defect held. A relaxation stops, often at its first step in the second functional, once it is predicted to gain under 4 meV more in the first or 8 meV in the second (16 after its first step), and that gain is counted. One that runs out of steps may have up to 50 meV left. The size correction (after Kumagai and Oba) uses a static permittivity of 5.8 to 14.8 by axis. That correction takes the crystal as uniform, and served for the search's comparisons of sites, structures and spins in PBEsol and r²SCAN+rVV10, and for relaxation energies. For the formation energies and levels it was then replaced, in each functional and supercell, by a like correction for a Gaussian charge in a stack of dielectric slabs, one for each layer, with 0.7 Å of vacuum between them and the same overall permittivities. That includes a dipole across the nearest gap between layers, whose size was matched to the far atoms' potentials. None of the tests against measurements used the slabs. Of the structures in PBEsol, 64 began from random distortions, at charges of +1, 0, −1, −2, −3 and −4. Where PBEsol left other forms near the best there, the lowest few were relaxed in r²SCAN+rVV10 too. Last, six in PBEsol began from the best structure of a nearby charge. That stage, with its finds carried to nearby charges, lowered the first supercell's own state by 0.06 eV at −1 and 0.23 eV at −4. Since the first supercell's size can decide between close structures, four more of them, at charges of +1, 0 and −2, were relaxed in r²SCAN+rVV10 in a larger one too. No clearly lower state came of that.", "Only the nearest neighbours are listed, so longer bonds may be left out.", "Every value leaves out spin–orbit coupling, which in r²SCAN+rVV10 hardly changes the host's gap.", "The host was relaxed with its symmetry kept. On a coarser k-mesh that both codes took, VASP's gap with the supercell's PAW files differs from our DFT code's in HSE06 by +0.013 eV (+0.9%), and in DD-RSH-CAM by +0.011 eV (+0.7%).", "DD-RSH-CAM's share of exact exchange comes from the electronic permittivity in r²SCAN, and wasn't made self-consistent. Fitted to the screening in the random-phase approximation on r²SCAN's bands, its inverse range is 1.39 Å⁻¹.", "The search can still miss a lower structure. In 91 settled defects of a random sample, twelve further random starting structures at each charge that they held lowered the least energy at some Fermi level by over 0.1 eV in 11, in r²SCAN's first supercell. The median of those falls was 0.4 eV (17% of the gap), and the largest 1.9 eV. Counting unstable charges too, 27 of 424 states fell by over 0.1 eV. This record's values include no such further random structures.", "At a charge of −1 and −4, the stage with random starts replaced the search's earlier state, for a gain of under 0.5 eV. That earlier state didn't go on to any larger supercell or hybrid, where it could be the lower. ", "To scale any error here, 0.1 eV is 6.8% of this crystal's gap in HSE06. The tests and other runs of ours that the methods' notes cite mostly used earlier builds of the programs."], "on r²SCAN+rVV10": ["Aligned by the mean electrostatic potential, HSE06's valence-band top lies 0.29 eV below r²SCAN+rVV10's, and its conduction-band bottom 0.17 eV above r²SCAN+rVV10's, whose gap is 1.02 eV with the supercell's settings. Unless it is said below, a deep level stays put while those edges move, so its depth changes by that edge's shift.", "With r²SCAN+rVV10, VASP also relaxed the states that are stable or nearly so in a larger supercell, of 114 atoms whose images lie 13.8 Å apart, and corrected them likewise. That changed their energies by +0.16 eV at +1, +0.09 eV at 0, +0.04 eV at −1, −0.01 eV at −2, −0.10 eV at −3 and −0.51 eV at −4. In that cell they and the perfect crystal were last relaxed with four k-points in place of one, which by itself changed their energies by up to 0.02 eV. But at +1 the run with four can't be used, as it didn't finish, moved the far atoms too or brought one of the defect's levels into a band. So the energy there is less sure, and takes that change from the nearest charge that has its own. The results include those changes, while the structures and the relaxation that follows a capture are the first cell's. Any other charge takes the change of the nearest one that was repeated. Counting from the valence-band top, the first cell alone gave (+1/0) at 0.09 eV; (0/−1) at 0.54 eV; (−1/−2) at 1.05 eV.", "At a charge of −2, with three unpaired electrons and 54% of the atoms' spin on one Cu and three Mo, it has 5 S at 2.29 to 2.47 Å, where Mo had 6 S at 2.40 Å (of which 1 S is now 3.06 Å away), and lies 0.5 Å off the site. At a charge of −1, with two unpaired electrons and 70% of the atoms' spin on one Cu, five Mo and one S, it has 5 S at 2.30 to 2.47 Å, where Mo had 6 S at 2.40 Å (of which 1 S is now 3.03 Å away), and lies 0.4 Å off the site. At a charge of 0, with three unpaired electrons and 75% of the atoms' spin on one Cu, five Mo and two S, it has 5 S at 2.29 to 2.43 Å, where Mo had 6 S at 2.40 Å (of which 1 S is now 3.06 Å away), and lies 0.4 Å off the site. At a charge of +1, with two unpaired electrons and 68% of the atoms' spin on two Mo, one Cu and two S, it has 5 S at 2.29 to 2.39 Å, where Mo had 6 S at 2.40 Å (of which 1 S is now 3.05 Å away), and lies 0.4 Å off the site.", "At a charge of 0 the defect can capture an electron from the conduction-band bottom, which frees 0.99 eV. The atoms then move, by 1.6 amu^½ Å in mass-weighted distance, and give 0.03 eV to phonons, so the emission peaks at 0.95 eV. They relax too little within the cell for the phonons' energy to be told from noise, but by a classical estimate the band is 0.10 eV wide at half its height at 300 K. As it came, that energy is 31 meV, for a Huang–Rhys factor of 1.1, which is only for information. The two states' parabolas cross 6.9 eV up, which is the classical barrier to capture without light. Any error in HSE06's gap passes into these energies. This isn't the light of a transition within Cu's own d or f shells, which wasn't calculated. With so little relaxation the barrier can't be told from noise either. In our tests of an earlier version of this method in GaN, emission peaks were 0.15 to 0.9 eV too low, or 4 to 26% of its gap. This capture's relaxation rests on one k-point in the first supercell, and has no usable check on more. ", "Each layer's mean position in its plane was held, since in a supercell one defect can make whole layers slide, as it couldn't in a large crystal. Where Cu has a partly filled d or f shell, its levels are less sure, since r²SCAN misplaces such a shell. The spin isn't settled, since in the first supercell, with no unpaired electrons the charge of +1 lies only about 0.14 eV higher than with two; and with one unpaired electron the charge of 0 lies only about 0.05 eV higher than with three; and with four unpaired electrons the charge of −1 lies only about 0.01 eV higher than with two; and with one unpaired electron the charge of −2 lies only about 0.01 eV higher than with three.", "These numbers aren't settled, and are only for information. With the Fermi level at the valence-band top, the formation energy came out at 10.94 eV at a charge of −5.", "The size correction reaches 2.3 eV in the first supercell, so the energy at a charge of −4 is less sure. The level (+1/0) lies inside r²SCAN's own valence band, and would leave the gap if it moved with that edge to HSE06's. The level (+1/0) lies so near the valence-band top that the charge +1 may not be stable.", "The chemical potentials rest on energies at 0 K in r²SCAN+rVV10, by our DFT code, of the elements, the host and any competing phases, each relaxed within its symmetry and searched for lower magnetic states in small cells. Those phases were picked from lists of known and predicted crystals by earlier calculations and learned potentials' estimates, so one may have been missed. Unmeasured cells that seem to be only the host with a little of the guest weren't counted.", "The formation energy depends only on the difference between the two chemical potentials, and other pairs may give the same."], "on HSE06": ["Our DFT code then relaxed the perfect cell and twelve of the defect's structures in HSE06, on the same lattice but without dispersion forces. The perfect cell's atoms moved by up to 0.02 Å, which gained 0.14 eV, and the defect's structures were given the same moves beforehand. The valence-band top and the gap of 1.35 eV are HSE06's by our DFT code for the crystal's own cell, whose atoms were relaxed likewise, but on a k-mesh and with its symmetry kept. That narrowed the gap by 0.13 eV.", "At each structure's end our DFT code searched for a lower electronic state, with the net spin free. The atoms were held in that search, so it can miss a state that is lower only once they have moved. At a charge of −5 the state that counts is that search's, with opposed moments and no net spin, and lies 0.41 eV below the state with no net spin from which the search began, which is part of its gain on relaxing.", "At a charge of −2 the defect was also relaxed from the structure and spin that it has in DD-RSH-CAM, which gave no clearly lower state that it holds tightly.", "With r²SCAN+rVV10, VASP also relaxed the states that are stable or nearly so in a larger supercell, of 114 atoms whose images lie 13.8 Å apart, and corrected them likewise. That changed their energies by +0.16 eV at +1, +0.09 eV at 0, +0.04 eV at −1, −0.01 eV at −2, −0.10 eV at −3 and −0.51 eV at −4. In that cell they and the perfect crystal were last relaxed with four k-points in place of one, which by itself changed their energies by up to 0.02 eV. But at +1 the run with four can't be used, as it didn't finish, moved the far atoms too or brought one of the defect's levels into a band. So the energy there is less sure, and takes that change from the nearest charge that has its own. HSE06 wasn't run in that cell, and its energies at those charges are given the same changes. Any other charge takes the change of the nearest one that was repeated.", "As the Fermi level rises through the gap, the defect's charge goes from 0 to −1, then −2, then −3. (0/−1) lies 0.33 eV above the valence-band top and 1.02 eV below the conduction-band bottom. (−1/−2) lies 0.84 eV above the valence-band top and 0.51 eV below the conduction-band bottom. (−2/−3) lies 1.34 eV above the valence-band top and 0.01 eV below the conduction-band bottom. No positive state was found to be stable in the gap (though the crossing (+1/0) lies only 0.18 eV inside the valence band).", "Counting from the valence-band top, the study from r²SCAN+rVV10's energies, in HSE06's gap of 1.48 eV on r²SCAN's structure, has (+1/0) at 0.02 eV; (0/−1) at 0.49 eV; (−1/−2) at 1.00 eV.", "At a charge of −3, with two unpaired electrons and 47% of the atoms' spin on one Cu and two Mo, it has 4 S at 2.28 Å, where Mo had 6 S at 2.39 Å (of which 2 S are now 2.78 to 2.83 Å away), and lies 0.5 Å off the site. At a charge of −2, with three unpaired electrons and 54% of the atoms' spin on one Cu and three Mo, it has 5 S at 2.28 to 2.49 Å, where Mo had 6 S at 2.39 Å (of which 1 S is now 3.03 Å away), and lies 0.5 Å off the site. At a charge of −1, with two unpaired electrons and 75% of the atoms' spin on one Cu, six Mo and one S, it has 5 S at 2.29 to 2.48 Å, where Mo had 6 S at 2.39 Å (of which 1 S is now 3.02 Å away), and lies 0.4 Å off the site. At a charge of 0, with three unpaired electrons and 75% of the atoms' spin on one Cu, four Mo and three S, it has 5 S at 2.30 to 2.48 Å, where Mo had 6 S at 2.39 Å (of which 1 S is now 3.01 Å away), and lies 0.4 Å off the site.", "The defect's own relaxation in HSE06 gained 0.02 eV at +1, 0.04 eV at 0, 0.03 eV at −1, 0.03 eV at −2, 0.02 eV at −3, 0.28 eV at −4 and 0.53 eV at −5.", "At a charge of −2 the defect can capture a hole from the valence-band top, which frees 0.84 eV. The atoms then move, by 1.4 amu^½ Å in mass-weighted distance, and give 0.07 eV to phonons, so the emission peaks at 0.77 eV. They relax too little within the cell for the phonons' energy to be told from noise, but by a classical estimate the band is 0.14 eV wide at half its height at 300 K. As it came, that energy is 31 meV, for a Huang–Rhys factor of 2.2, which is only for information. The two states' parabolas cross 2.2 eV up, which is the classical barrier to capture without light. Any error in HSE06's gap passes into these energies. This isn't the light of a transition within Cu's own d or f shells, which wasn't calculated. With so little relaxation the barrier can't be told from noise either. This hybrid's light, as it's calculated here, wasn't checked against measurement. This capture's relaxation rests on one k-point in the first supercell, and has no usable check on more. ", "Each layer's mean position in its plane was held, since in a supercell one defect can make whole layers slide, as it couldn't in a large crystal. Where Cu has a partly filled d or f shell, its levels are less sure, since its starting structures and spins come from semilocal functionals, and a hybrid too can misplace such a shell. That near the conduction-band bottom, and at so high a charge, (−2/−3) may not lie in the gap at all, given the error of the correction for the cell's size."], "on DD-RSH-CAM": ["Our DFT code then relaxed the perfect cell and 13 of the defect's structures in DD-RSH-CAM, on the same lattice but without dispersion forces. The perfect cell's atoms moved by up to 0.02 Å, which gained 0.14 eV, and the defect's structures were given the same moves beforehand. The valence-band top and the gap of 1.38 eV are DD-RSH-CAM's by our DFT code for the crystal's own cell, whose atoms were relaxed likewise, but on a k-mesh and with its symmetry kept. That narrowed the gap by 0.11 eV. DD-RSH-CAM's share of exact exchange falls from 100% at short range to 8% at long range, which is the inverse of the crystal's electronic permittivity, and is half way between at 0.3 Å. Where a band edge is made of d levels whose shell isn't full, DD-RSH-CAM's gap can be far too wide: by 1 to 3 eV in the monoxides from MnO to NiO (Liu et al., 2020, J. Phys.: Condens. Matter 32, 015502). In our tests it is 0.7 eV too wide in TiO₂, whose shell is empty, and in LiCoO₂, whose cobalt has no moment, it is 6.5 eV where HSE06 gives 4.2.", "At each structure's end our DFT code searched for a lower electronic state, with the net spin free. The atoms were held in that search, so it can miss a state that is lower only once they have moved. At a charge of −5 the state that counts is that search's, with opposed moments and no net spin, and lies 0.79 eV below the state with no net spin from which the search began, which is part of its gain on relaxing.", "At a charge of −2 the defect was also relaxed from the structure and spin that it has in HSE06, which gave no clearly lower state that it holds tightly. At a charge of −4 the defect was also relaxed from the structure and spin that it has in HSE06, which gave no clearly lower state that it holds tightly.", "With r²SCAN+rVV10, VASP also relaxed the states that are stable or nearly so in a larger supercell, of 114 atoms whose images lie 13.8 Å apart, and corrected them likewise. That changed their energies by +0.16 eV at +1, +0.09 eV at 0, +0.04 eV at −1, −0.01 eV at −2, −0.10 eV at −3 and −0.51 eV at −4. In that cell they and the perfect crystal were last relaxed with four k-points in place of one, which by itself changed their energies by up to 0.02 eV. But at +1 the run with four can't be used, as it didn't finish, moved the far atoms too or brought one of the defect's levels into a band. So the energy there is less sure, and takes that change from the nearest charge that has its own. DD-RSH-CAM wasn't run in that cell, and its energies at those charges are given the same changes. Any other charge takes the change of the nearest one that was repeated. An exception is a charge of −4, where DD-RSH-CAM's energy is changed by −0.46 eV instead. There the larger cell seems to have fallen into a lower form that DD-RSH-CAM's cell already has, and whose gain would otherwise count twice. Relaxed in r²SCAN+rVV10 from DD-RSH-CAM's structure, and corrected likewise, the first cell too ends below its earlier energy, by at least the part that is left out.", "As the Fermi level rises through the gap, the defect's charge goes from 0 to −1, then −2, then −3. (0/−1) lies 0.28 eV above the valence-band top and 1.10 eV below the conduction-band bottom. (−1/−2) lies 0.79 eV above the valence-band top and 0.59 eV below the conduction-band bottom. (−2/−3) lies 1.29 eV above the valence-band top and 0.08 eV below the conduction-band bottom. No positive state was found to be stable in the gap (though the crossing (+1/0) lies only 0.27 eV inside the valence band).", "Counting from the valence-band top, the study from r²SCAN+rVV10's energies, in HSE06's gap of 1.5 eV, has (+1/0) at 0.02 eV; (0/−1) at 0.49 eV; (−1/−2) at 1.00 eV. That puts (+1/0) 1.45 eV, (0/−1) 0.99 eV and (−1/−2) 0.48 eV below HSE06's conduction-band bottom.", "At a charge of −3, with two unpaired electrons and 50% of the atoms' spin on one Cu and one Mo, it has 5 S at 2.31 to 2.77 Å, where Mo had 6 S at 2.39 Å (of which 1 S is now 2.82 Å away), and lies 0.4 Å off the site. At a charge of −2, with three unpaired electrons and 62% of the atoms' spin on one Cu and three Mo, it has 6 S at 2.33 to 2.74 Å, where Mo had 6 S at 2.39 Å, and lies 0.3 Å off the site. At a charge of −1, with two unpaired electrons and 72% of the atoms' spin on one Cu and five Mo, it has 5 S at 2.32 to 2.56 Å, where Mo had 6 S at 2.39 Å (of which 1 S is now 2.95 Å away), and lies 0.4 Å off the site. At a charge of 0, with three unpaired electrons and 56% of the atoms' spin on one Cu and three Mo, it has 5 S at 2.31 to 2.52 Å, where Mo had 6 S at 2.39 Å (of which 1 S is now 2.98 Å away), and lies 0.4 Å off the site.", "The defect's own relaxation in DD-RSH-CAM gained 0.08 eV at +1, 0.07 eV at 0, 0.08 eV at −1, 0.13 eV at −2, 0.07 eV at −3, 0.19 eV at −4 and 0.97 eV at −5.", "At a charge of −2 the defect can capture a hole from the valence-band top, which frees 0.79 eV. The atoms then move, by 2.1 amu^½ Å in mass-weighted distance, and give 0.04 eV to phonons, so the emission peaks at 0.75 eV. They relax too little within the cell for the phonons' energy to be told from noise, but by a classical estimate the band is 0.10 eV wide at half its height at 300 K. As it came, that energy is 39 meV, for a Huang–Rhys factor of 0.9, which is only for information. The two states' parabolas cross 4.0 eV up, which is the classical barrier to capture without light. Any error in DD-RSH-CAM's gap passes into these energies. This isn't the light of a transition within Cu's own d or f shells, which wasn't calculated. With so little relaxation the barrier can't be told from noise either. This hybrid's light, as it's calculated here, wasn't checked against measurement. This capture's relaxation rests on one k-point in the first supercell, and has no usable check on more. ", "Each layer's mean position in its plane was held, since in a supercell one defect can make whole layers slide, as it couldn't in a large crystal. Where Cu has a partly filled d or f shell, its levels are less sure, since its starting structures and spins come from semilocal functionals, and a hybrid too can misplace such a shell. That near the conduction-band bottom, and at so high a charge, (−2/−3) may not lie in the gap at all, given the error of the correction for the cell's size."]}, "run_times": ["HSE06 single point, with a search for lower states, in our DFT code, 2 runs (54 atoms): 16 to 17 s each on one H100.", "HSE06 relaxation, with a search for lower states, in our DFT code (54 atoms): 13 s on one H100.", "HSE06 band edges of the host in our DFT code, 2 runs (6 atoms): 10 to 11 s each on 16 vCPUs (AMD EPYC).", "HSE06 relaxation of the host's own cell in our DFT code (6 atoms): 13 s on 8 vCPUs (AMD EPYC).", "HSE06 relaxation, with a search for lower states, in our DFT code, 12 runs (54 atoms): 962 to 6,355 s each on 8 vCPUs (AMD EPYC, Intel Xeon).", "DD-RSH-CAM single point, with a search for lower states, in our DFT code (54 atoms): 32 s on one H100.", "DD-RSH-CAM relaxation, with a search for lower states, in our DFT code (54 atoms): 18 s on one H100.", "DD-RSH-CAM band edges of the host in our DFT code, 2 runs (6 atoms): 11 s each on 16 vCPUs (AMD EPYC).", "DD-RSH-CAM relaxation of the host's own cell in our DFT code (6 atoms): 11 s on 8 vCPUs (AMD EPYC).", "DD-RSH-CAM relaxation, with a search for lower states, in our DFT code, 13 runs (54 atoms): 1,021 to 8,823 s each on 8 vCPUs (AMD EPYC, Intel Xeon).", "DD-RSH-CAM single point, with a search for lower states, in our DFT code (54 atoms): 1,107 s on 8 vCPUs (Intel Xeon).", "HSE06 single point of a reference in our DFT code, 2 runs (1 atoms): 14 to 25 s each on 8 vCPUs (AMD EPYC).", "r²SCAN+rVV10 single point, with a search for lower states, in our DFT code, 5 runs (54 atoms): 63 to 390 s each on 8 vCPUs (AMD EPYC, Intel Xeon).", "r²SCAN+rVV10 single point of a reference in our DFT code, 2 runs (1 atoms): 3 to 4 s each on 8 vCPUs (AMD EPYC)."]}